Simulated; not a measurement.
{"formula": "Nd2NiB10", "space_group": "Pbam", "property": "Bader charges", "method": {"name": "r²SCAN, with Bader's analysis of the density", "program": "our DFT code", "known_error": "In our tests on ten compounds of lanthanides with 4f in the core, our DFT code's charge on the lanthanide was 0.03 to 0.08 e higher than VASP's, and no other element's differed by more."}, "notes": ["A Bader charge is not an oxidation state: in a salt it's usually smaller, and in an alloy it also counts how the atoms share the space.", "Our own script averages the atoms' charges, and gives any maximum of the density on a bond between two like atoms of a non-metal or metalloid to those atoms.", "Electrons between the atoms, as in an electride, count as an atom's unless the density has a maximum there.", "The remaining notes are on the crystal's structure and ground state.", "Nd is calculated as trivalent, with its 4f electrons held in the core, so their moment and levels are left out. Its PAW file is pslibrary's, regenerated with an added f projector that was set by agreement with VASP."], "values": {"mean_charges_e": {"Nd": 1.79, "Ni": -0.01, "B": -0.36}, "mean_basin_volumes_Å3": {"Nd": 17.1, "Ni": 11.2, "B": 8.7}}, "structure": {"cell": {"a": 5.622, "b": 11.205, "c": 4.192}, "sites": [["Nd", "4g", 0.1888, 0.3632, 0], ["Ni", "2b", 0, 0, 0.5], ["B", "4h", 0.032, 0.1868, 0.5], ["B", "4h", 0.1269, 0.5413, 0.5], ["B", "4h", 0.1587, 0.6977, 0.5], ["B", "8i", 0.2003, 0.1138, 0.2001]], "relaxed_in": "r²SCAN", "starting_structure": "a calculated one from the Materials Project"}, "ground_state": {"method": "r²SCAN", "program": "our DFT code", "energy_above_hull_meV_per_atom": 0, "magnetic_order_without_4f_moments": "none"}, "run_times": {"this_property": ["Our DFT code, r²SCAN single point with Bader charges (26 atoms, 378 k-points): 19 s on 16 vCPUs (AMD EPYC)."]}}